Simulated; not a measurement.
{"formula": "EuCmV2O8", "space_group": "I-4m2", "property": "a calculation that gave no result", "of": {"calculation": "an absorption spectrum", "settings": {"gap": "HSE06", "wavelength": 589, "thickness": 500}}, "method": {"name": "an absorption spectrum, for the crystal as relaxed in r²SCAN", "program": "dft"}, "notes": ["The remaining notes are on the crystal's structure and ground state.", "Nearly all the compounds of Cm from which the hull is built are copies of like elements' compounds, so a missing competing phase is likelier than usual.", "r²SCAN puts Eu's filled 4f levels too high, which narrows the gap of a compound of divalent Eu or closes it, and its volume can be 5% too small. It also binds trivalent Eu too weakly, by about 0.6 eV for each Eu atom beyond its usual error, in our test against measurement.", "Beside the open 4f shell of trivalent Ce, Eu or Yb, the gap in r²SCAN usually opens at the 4f levels, and was 4 to 8 times too narrow in our tests on five oxides.", "r²SCAN can choose the wrong magnetic order, or give one to a crystal that really has none."], "caution": "The crystal's structure or ground state is in some doubt; see the notes after the results.", "structure": {"cell": {"a": 7.276, "c": 6.392}, "sites": [["Eu", "2a", 0, 0, 0], ["Cm", "2c", 0, 0.5, 0.25], ["V", "2b", 0, 0, 0.5], ["V", "2d", 0, 0.5, 0.75], ["O", "8i", 0.1812, 0, 0.6702], ["O", "8i", 0.3183, 0, 0.0804]], "relaxed_in": "r²SCAN", "starting_structure": "a guess, made by putting other elements into another crystal's structure, with its cell estimated from like compounds, by learned potentials and a fit to DFT's volumes"}, "ground_state": {"method": "r²SCAN", "program": "dft", "energy_above_hull_meV_per_atom": 4, "magnetic_order": "antiferromagnetic"}, "notes_on_the_results": {"notes": ["The electrons settled in another state when the spectrum was calculated.", "The remaining notes are on the crystal's structure and ground state.", "Its Eu has a moment of about 6 μB, which marks it as trivalent, or nearly so. The real trivalent ion has no moment in its ground state, since its orbital moment, which is left out here, cancels its spin. r²SCAN also puts its one empty majority-spin 4f level at or just above the Fermi level, which closes any real gap or makes it far too narrow.", "In its magnetic order, a distortion strains the crystal by up to 0.3% and shifts atoms by up to 0.03 Å, which is averaged out in the structure that is given.", "A further run with spin–orbit coupling ended with markedly other moments than the ground state's, which may or may not be the coupling's doing."]}, "run_times": {"this_calculation": ["r²SCAN single point with independent-particle optics, with its SCF unconverged (24 atoms, 108 k-points, 141 empty bands, spin-polarised): 5.2 min on 16 vCPUs (AMD EPYC).", "r²SCAN single point with independent-particle optics (24 atoms, 108 k-points, 1 k-point for the optics, 96 empty bands, spin-polarised): 22 min on 32 vCPUs (Intel Xeon).", "Together these used 13 vCPU-hours."]}}